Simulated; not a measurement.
{"formula": "Sr5Ca2Sn3N2", "space_group": "Cmmm", "property": "plasma frequency and Fermi velocity", "method": {"name": "r²SCAN", "program": "The DFT code and BoltzTraP2 26.3.1", "known_error": "In our tests on 28 metals, its plasma frequencies missed the measured ones by 13% in the median and were mostly too high, most of all in the magnets Fe and FeSn, at 1.7 and 2.6 times the measured."}, "notes": ["BoltzTraP2 interpolated the bands from 307 irreducible k-points. The sums over the Fermi surface are at 300 K, without spin–orbit coupling. The plasma frequency is Drude's, unscreened. All electrons are taken to have one mean free path λ, which isn't calculated. Correlations that make electrons heavier are left out."], "structure": {"cell": {"a": 5.156, "b": 25.812, "c": 5.016}, "sites": [["Sr", "2a", 0, 0, 0], ["Sr", "4i", 0, 0.1978, 0], ["Sr", "4i", 0, 0.4021, 0], ["Ca", "4j", 0, 0.0925, 0.5], ["Sn", "2c", 0.5, 0, 0.5], ["Sn", "4j", 0, 0.2889, 0.5], ["N", "4i", 0, 0.1029, 0]], "relaxed_in": "r²SCAN", "starting_structure": "a calculated one from the Open Quantum Materials Database"}, "values": {"plasma_frequency_eV": 1.58, "rms_fermi_velocity_1e5_m_per_s": 4.27, "resistivity_times_mean_free_path_1e-16_ohm_m2": 91.3, "lowest_plasma_frequency_eV": 0.65, "highest_plasma_frequency_eV": 2.0, "resistivity_times_mean_free_path_along_best_axis_1e-16_ohm_m2": 58.6, "resistivity_times_mean_free_path_along_worst_axis_1e-16_ohm_m2": 417}, "ground_state": {"method": "r²SCAN", "program": "dft", "energy_above_hull_meV_per_atom": 27, "magnetic_order": "none"}, "notes_on_the_results": {"notes": ["The plasma frequency is 2.00 eV along a, 1.75 along c and 0.65 along b, with a root mean square of 1.58. On their own k-mesh, these sums have 0.15 states per eV and atom at the Fermi level.", "The resistivity times λ is 58.6 × 10⁻¹⁶ Ω m² along a, 74.7 along c and 417 along b, with a harmonic mean of 91.3.", "The remaining notes are on the crystal's structure and ground state.", "Another structure of this formula, one from OQMD in space group Cmmm too but with its atoms arranged differently, lies 22 meV per atom below the crystal."]}, "run_times": {"this_property": ["r²SCAN single point with band energies, 5 runs (12 atoms, 128 k-points): from 17 s (bands at 125 k-points) to 83 s (bands at 320 k-points) on 16 vCPUs (Intel Xeon), summing to 3.6 min.", "BoltzTraP2, band interpolation and Boltzmann transport, 3 runs (12 atoms): from 3 s (5 bands, 307 irreducible k-points) to 4 s (4 bands, 125 irreducible k-points) on 4 vCPUs (Intel Xeon), summing to 11 s.", "Together these used 59 vCPU-minutes."]}}